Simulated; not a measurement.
{"formula": "Rb2MnPo2S6", "space_group": "P6_3/mcm", "property": "orbital make-up of the electronic states", "method": {"name": "r²SCAN+rVV10, with Löwdin's projections of the states", "program": "our DFT code", "known_error": "In our tests on 61 crystals, our DFT code and VASP agreed within 0.05 eV on a centre and 1 point on a share nine times in ten, but another choice of orbitals often changes a share by 10 to 60% of itself, and typically moves a centre by 0.1 eV, or by 0.3 for an early metal's d and 0.7 for a metal's p."}, "notes": ["Our DFT code projects the states on free atoms' orbitals, made orthogonal by Löwdin's method, and our own script averages over energy, so counts and shares are approximate.", "A shell's centre is the mean energy of the middle 80% of its filled states, over all its element's atoms, and its marks are the means around their 10% and 90% points. Its count includes its share of the bonds, so a formally empty shell has one too.", "Energies are from the valence-band top, and states are counted down to −12 eV, or −17 for Rb 4p, Po 6p and S 3p. A shell may have gaps between its marks, so its centre is a mean and needn't be a level. Weight in a distant band can pull a mark far out, and the centre too.", "The shares of the highest filled and the lowest empty state are means over any states that are degenerate with them. Those within 0.3 eV can differ, since a flatter band nearby can outweigh that state.", "The rest of the states lies in shells that aren't named, such as most elements' outer s, or in no orbital, as between the atoms. Most metals' empty p shells aren't projected on, so their neighbours' counts and shares take in part of that weight.", "These states are calculated without spin–orbit coupling, which would split Po 6p and Rb 4p, and could mix or swap the make-up of the band edges.", "The remaining notes are on the crystal's structure and ground state.", "Nearly all the compounds of Po from which the hull is built are copies of like elements' compounds, so a missing competing phase is likelier than usual.", "The ground state's two gaps alone don't show whether spin–orbit coupling has inverted the bands.", "Without spin–orbit coupling, the gap in r²SCAN+rVV10 of a compound of Pb, Bi or Po can be far wider than the real one, as it is in PbTe and Bi₂Te₃.", "With spin–orbit coupling a gap in r²SCAN+rVV10 is usually too narrow, unless the bands are inverted, so it needn't be nearer the real one than the gap without.", "r²SCAN+rVV10 can choose the wrong magnetic order, or give one to a crystal that really has none."], "caution": "The crystal's structure or ground state is in some doubt; see the notes after the results.", "structure": {"cell": {"a": 6.727, "c": 15.829}, "sites": [["Rb", "4c", "1/3", "2/3", 0.25], ["Mn", "2b", 0, 0, 0], ["Po", "4d", "1/3", "2/3", 0], ["S", "12k", 0.3194, 0, 0.095]], "relaxed_in": "r²SCAN+rVV10", "starting_structure": "a guess, made by putting other elements into another crystal's structure, with its cell estimated from like compounds, by learned potentials and a fit to DFT's volumes"}, "values": {"filled_shells": {"Rb 4p": {"electrons_per_atom": 6.0, "centre_eV": -11.21, "lower_mark_eV": -11.6, "upper_mark_eV": -11.0}, "Mn 3d": {"electrons_per_atom": 5.3, "centre_eV": -2.4, "lower_mark_eV": -3.6, "upper_mark_eV": -0.4}, "Po 6p": {"electrons_per_atom": 2.9, "centre_eV": null, "lower_mark_eV": null, "upper_mark_eV": -3.2}, "S 3p": {"electrons_per_atom": 4.9, "centre_eV": -2.5, "lower_mark_eV": -4.9, "upper_mark_eV": -0.9}}, "shares_within_0.3_eV_of_the_valence_band_top_percent": {"S 3p": 59, "Mn 3d": 34, "Po 6p": 2, "the rest": 5}, "shares_within_0.3_eV_of_the_conduction_band_bottom_percent": {"Po 6p": 51, "S 3p": 31, "Mn 3d": 1, "the rest": 17}, "shares_of_the_highest_filled_state_percent": {"S 3p": 64, "Mn 3d": 32, "the rest": 4}, "shares_of_the_lowest_empty_state_percent": {"Po 6p": 51, "S 3p": 27, "the rest": 22}, "other_spins_edge_below_the_valence_band_top_eV": 0.56, "other_spins_edge_above_the_conduction_band_bottom_eV": 0.09, "top_and_bottom_have_opposite_spins": false}, "ground_state": {"method": "r²SCAN+rVV10", "program": "our DFT code", "energy_above_hull_meV_per_atom": 1, "magnetic_order": "ferromagnetic", "kind_of_order_is_decided_in_this_method": false}, "notes_on_the_results": {"notes": ["Part of Po 6p lies far down, among the s bands, which pull its lower mark down to −12.4 eV, and can pull its centre too, which comes out at −5.32 eV, so neither is given as a value.", "The highest energy at which Rb 4p holds most of the states is −10.92 eV, and the next band begins 0.05 eV above that.", "The remaining notes are on the crystal's structure and ground state.", "The crystal's relaxation began in space group P-3c1 with 22 atoms in the primitive cell, and ended within 0.03 Å of the higher symmetry of space group P6_3/mcm.", "The magnetic order is undecided, since the lowest states are too close to rank with confidence.", "The gap depends on the order: in r²SCAN+rVV10 and on the same k-points, another state, with opposed spins and no net moment, has a gap that is 0.08 eV wider."]}, "run_times": {"this_property": ["Our DFT code, r²SCAN+rVV10 single point with density of states (22 atoms, 75 k-points, 400-point k-mesh for the density of states, spin-polarised): 1.8 min on 16 vCPUs (Intel Xeon)."]}}